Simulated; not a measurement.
{"formula": "LaGaO3", "space_group": "Pnma", "property": "relaxed structure and ground state", "method": {"name": "revPBE", "program": "dft", "in_general": "The crystal is relaxed with density functional theory in a plane-wave PAW code, using revPBE, a GGA functional, with spin. DFT starts from a learned potential's guess (PET-MAD or PET-OMat) where that lies near the starting structure, and from the starting structure too where the guess goes far. A few collinear magnetic orders are tried wherever a moment survives, and the relaxation keeps the starting symmetry unless such an order lowers it. All this is at 0 K, for perfectly ordered crystals, without zero-point energy, spin–orbit coupling, a Hubbard U or long-range dispersion forces."}, "values": {"volume_Å3_per_atom": 12.49, "density_g_per_cm3": 6.82, "formation_energy_eV_per_atom": -2.483, "band_gap_eV": 3.19, "least_direct_gap_eV": 3.29, "magnetic_order": "none"}, "structure": {"cell": {"a": 5.635, "b": 7.933, "c": 5.588}, "sites": [["La", "4c", 0.0359, 0.25, 0.4916], ["Ga", "4a", 0, 0, 0], ["O", "4c", -0.0171, 0.25, 0.9216], ["O", "8d", 0.2138, 0.5422, 0.7151]], "relaxed_in": "revPBE", "starting_structure": "a measured one from the Crystallography Open Database", "before_relaxation": {"space_group": "Pnma", "cell": {"a": 5.49, "b": 7.771, "c": 5.523}, "sites": [["La", "4c", 0.0175, 0.25, 0.4964], ["Ga", "4a", 0, 0, 0], ["O", "4c", 0.005, 0.25, 0.9335], ["O", "8d", 0.219, 0.5371, 0.72]]}}, "measured": ["Measured at an unlisted temperature: a = 5.490 Å, b = 7.771 Å and c = 5.523 Å (Vasylechko et al., Materials Research Bulletin 35, 333, 2000; COD 1526869). The relaxed volume is 6.0% larger. In the measured cell, the relaxed fractional coordinates put every atom within 0.14 Å of its measured place."], "notes_on_the_results": {"notes": ["Relaxed LaGaO₃: space group Pnma, 20 atoms in the primitive cell, 12.49 Å³ per atom, 6.82 g/cm³", "Neighbours: La has 10 O at 2.42 to 3.20 Å [2 more O at 3.37 Å]. Ga has 6 O (2 at 2.02, 2 at 2.03 and 2 at 2.04 Å) [GaO₆ octahedron]. O1 has 2 Ga at 2.03 Å (155° apart) and 4 La (2 at 2.42 to 2.56 and 2 at 3.15 to 3.20 Å). O2 has 2 Ga at 2.02 and 2.04 Å (155° apart) and 3 La (1 at 2.46, 1 at 2.66 and 1 at 2.82 Å). The shortest La–Ga distance is 3.28 Å, La–La 3.90 Å and Ga–Ga 3.97 Å.", "Formation energy: −2.483 eV per atom, from double hcp La (space group P6_3/mmc), α-Ga (space group Cmce) and O₂ molecules.", "Magnetism: no moments survive from a start with parallel spins.", "Band gap (revPBE): 3.19 eV, indirect, from the zone-boundary point k = (0.5, 0, 0.5) to Γ. The least direct gap is 3.29 eV, at Γ. Here k is in the reciprocal axes of the conventional cell."]}, "run_times": {"this_calculation": ["revPBE single point, 2 runs (20 atoms): 8 s (150 k-points) and 9 s (36 k-points, spin-polarised) on 4 vCPUs (AMD EPYC).", "revPBE relaxation (20 atoms, 36 k-points, 8 steps): 31 s on 4 vCPUs (AMD EPYC).", "revPBE single point with band energies (20 atoms, 36 k-points, bands at 75 k-points): 4 s on 16 vCPUs (AMD EPYC).", "revPBE single point with band energies (20 atoms, 36 k-points, bands at 15 k-points): 5 s on 4 vCPUs (AMD EPYC).", "Together these used 4.6 vCPU-minutes."]}}